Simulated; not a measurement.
{"formula": "Li2PbMgCl6", "space_group": "R3", "property": "relaxed structure and formation energy", "method": {"name": "r²SCAN", "program": "dft", "known_error": "On oxides and halides in our tests, it missed measured formation enthalpies by 0.07 eV per atom and volumes by 1% on average. Its competing phases and elements may have used any of our builds. Put on one zero, their energies agreed within 0.13 meV per atom in nine of ten, but about one magnetic run in fifty ended in another state."}, "notes": ["A learned potential took the relaxation's first steps, and DFT finished it. No distortion of lower symmetry was looked for, except any that an order of spins or orbitals brings, so the crystal may be unstable against one.", "The values with spin–orbit coupling rest on a further run, with no atom moved. All the others leave it out. In our tests on four compounds of Pb, formation energies lay 0.12 eV per atom below measured enthalpies on average without the coupling, and 0.03 below with it.", "The hull is built from a list of measured and predicted phases of these elements, in the same method. Most of those were relaxed by a learned potential and then loosely by DFT, which in a few left the potential's cell as it was.", "Without spin–orbit coupling, which lowers free atoms of Tl, Pb, Bi and Po, the cohesive energy is too high.", "A label such as Li1 counts that element's sites, in the structure's order.", "The formation energy is relative to bcc Li, fcc Pb, hcp Mg and Cl₂ molecules.", "Our list of phases has no other structure of this formula, so none was compared.", "Without spin–orbit coupling, the gap in r²SCAN of a halide of Tl or Pb is typically about 10% too narrow.", "With spin–orbit coupling a gap in r²SCAN is usually too narrow, so it needn't be nearer the real one than the gap without."], "values": {"formation_energy_eV_per_atom": -1.858, "energy_above_hull_meV_per_atom": 42, "cohesive_energy_eV_per_atom": 3.41, "band_gap_eV": 4.59, "gap_is_direct": false, "least_direct_gap_eV": 4.64, "density_g_per_cm3": 3.35, "volume_Å3_per_atom": 22.71, "magnetic_order": "none", "formation_energy_with_spin_orbit_eV_per_atom": -1.826, "band_gap_with_spin_orbit_eV": 3.93, "least_direct_gap_with_spin_orbit_eV": 3.94, "dimensions_of_bonding": 3, "is_polar": true, "nearest_neighbours_Å": {"Li–Cl": 2.45, "Mg–Cl": 2.52, "Pb–Cl": 2.84}, "neighbours": {"Li1": "6 Cl (3 at 2.45 and 3 at 2.74 Å) [LiCl₆ octahedron, uneven bonds, angles 81 to 98°]", "Li2": "6 Cl (3 at 2.51 and 3 at 2.77 Å) [LiCl₆ octahedron, uneven bonds, angles 75 to 99°]", "Pb": "6 Cl (3 at 2.84 and 3 at 2.95 Å) [PbCl₆ octahedron, angles 80 to 104°]", "Mg": "6 Cl (3 at 2.52 and 3 at 2.54 Å) [MgCl₆ octahedron, angles 83 to 98°]", "Cl1": "2 Li at 2.51 and 2.74 Å, 1 Mg at 2.52 Å and 1 Pb at 2.95 Å", "Cl2": "2 Li at 2.45 and 2.77 Å, 1 Mg at 2.54 Å and 1 Pb at 2.84 Å"}, "shortest_distances_of_other_pairs_Å": {"Li–Mg": 3.6, "Li–Pb": 3.62}, "lowest_mixture_of_other_formulas": [{"formula": "Li2MgCl4", "space_group": "Imma", "share_of_atoms": 0.7, "formation_energy_eV_per_atom": -2.116, "structure_is_from": "the Materials Project"}, {"formula": "PbCl2", "space_group": "Pnma", "share_of_atoms": 0.3, "formation_energy_eV_per_atom": -1.399, "structure_is_from": "the Materials Project"}], "energy_above_that_mixture_meV_per_atom": 42}, "structure": {"cell": {"a": 6.596, "c": 18.083}, "sites": [["Li", "3a", 0, 0, 0], ["Li", "3a", 0, 0, 0.4904], ["Pb", "3a", 0, 0, 0.1999], ["Mg", "3a", 0, 0, 0.6893], ["Cl", "9b", 0.0002, 0.3353, 0.4245], ["Cl", "9b", 0.0174, 0.6186, 0.2661]], "relaxed_in": "r²SCAN", "before_relaxation": {"source": "a calculated one from the Alexandria database", "space_group": "R3", "cell": {"a": 6.655, "c": 18.27}, "sites": [["Li", "3a", 0, 0, 0], ["Li", "3a", 0, 0, 0.4913], ["Pb", "3a", 0, 0, 0.1998], ["Mg", "3a", 0, 0, 0.6907], ["Cl", "9b", 0.0006, 0.3363, 0.4258], ["Cl", "9b", 0.0194, 0.6224, 0.2678]]}}, "notes_on_the_results": {"notes": ["Through its 6 Cl, Li1 shares a face with 1 Pb, edges with 3 Mg, and corners with 6 Li (Li–Cl–Li 129 to 144°) and 3 Pb. Through its 6 Cl, Li2 shares a face with 1 Mg, edges with 3 Pb, and corners with 6 Li (Li–Cl–Li 129 to 144°) and 3 Mg. Through its 6 Cl, Pb shares a face with 1 Li, edges with 3 Li, and corners with 3 Li and 6 Mg. Through its 6 Cl, Mg shares a face with 1 Li, edges with 3 Li, and corners with 3 Li and 6 Pb.", "No moments survive from a start with parallel spins.", "The band gap is indirect, from a point near k = (0.27, −0.14, 0.4) to the zone-boundary point k = (0, 0, 1.5). The least direct gap lies at the zone-boundary point k = (0, 0, 1.5). Here k is in the reciprocal axes of the conventional cell."]}, "run_times": {"relaxation_and_ground_state": ["The learned potential PET-MAD, first guess at the structure, which DFT may not use (10 atoms): 10 s on 4 vCPUs (AMD EPYC).", "r²SCAN single point, 2 runs (10 atoms): 10 s (3×3×3 k-mesh) and 14 s (50 k-points, spin-polarised) on 4 vCPUs (Intel Xeon).", "r²SCAN relaxation (10 atoms, 50 k-points, 7 steps): 18 s on 4 vCPUs (Intel Xeon).", "r²SCAN relaxation (10 atoms, 200 k-points, 2 steps): 6 s on 16 vCPUs (Intel Xeon).", "r²SCAN single point with band energies, 3 runs (10 atoms, 50 k-points): from 13 s (bands at 22 k-points) to 32 s (bands at 64 k-points) on 4 vCPUs (Intel Xeon), summing to 60 s.", "r²SCAN+SOC single point with band energies, 2 runs (10 atoms, 3×3×3 k-mesh): 7 s (with a search for the band edges over many further k-points) and 8 s (bands at 10 k-points) on 16 vCPUs (Intel Xeon).", "Together these used 13 vCPU-minutes."]}}